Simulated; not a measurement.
{"formula": "KNaSnBr6", "space_group": "P-31c", "property": "Bader charges", "method": {"name": "r²SCAN+rVV10, with Bader's analysis of the density", "program": "our DFT code", "known_error": "In our tests on over 100 crystals, our DFT code's and VASP's mean charges of an element differed by 0.01 e in the median, and by about 0.3 e at most, in perchlorates, where our DFT code's match a calculation with all the electrons."}, "notes": ["A Bader charge is not an oxidation state: in a salt it's usually smaller, and in an alloy it also counts how the atoms share the space.", "Our own script averages the atoms' charges, and gives any maximum of the density on a bond between two like atoms of a non-metal or metalloid to those atoms.", "The values leave out spin–orbit coupling.", "The remaining notes are on the crystal's structure and ground state.", "The gap of a halide in r²SCAN+rVV10 is typically 25 to 35% too narrow, by our tests."], "values": {"mean_charges_e": {"K": 0.86, "Na": 0.87, "Sn": 1.82, "Br": -0.59}, "mean_basin_volumes_Å3": {"K": 22.1, "Na": 9.5, "Sn": 14.6, "Br": 41.9}}, "structure": {"cell": {"a": 7.266, "c": 13.295}, "sites": [["K", "2b", 0, 0, 0], ["Na", "2c", "1/3", "2/3", 0.25], ["Sn", "2d", "2/3", "1/3", 0.25], ["Br", "12i", 0.0309, 0.3834, 0.6346]], "relaxed_in": "r²SCAN+rVV10", "starting_structure": "a calculated one from the Alexandria database"}, "ground_state": {"method": "r²SCAN+rVV10", "program": "our DFT code", "energy_above_hull_meV_per_atom": 43, "magnetic_order": "none"}, "notes_on_the_results": {"notes": ["The basins leave out 2% of the cell, where the density is under 0.001 electrons per bohr³."]}, "run_times": {"this_property": ["Our DFT code, r²SCAN+rVV10 single point with Bader charges (18 atoms, 75 k-points): 17 s on 16 vCPUs (Intel Xeon)."]}}